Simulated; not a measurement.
{"formula": "TaCoSn", "space_group": "F-43m", "property": "orbital make-up of the electronic states", "method": {"name": "r²SCAN, with Löwdin's projections of the states", "program": "our DFT code", "known_error": "In our tests on 61 crystals, our DFT code and VASP agreed within 0.05 eV on a centre and 1 point on a share nine times in ten, but another choice of orbitals often changes a share by 10 to 60% of itself, and typically moves a centre by 0.1 eV, or by 0.3 for an early metal's d and 0.7 for a metal's p."}, "notes": ["Our DFT code projects the states on free atoms' orbitals, made orthogonal by Löwdin's method, and our own script averages over energy, so counts and shares are approximate.", "A shell's centre is the mean energy of the middle 80% of its filled states, over all its element's atoms, and its marks are the means around their 10% and 90% points. Its count includes its share of the bonds, so a formally empty shell has one too.", "Energies are from the valence-band top, and states are counted down to −12 eV, or −17 for Ta 5d, Sn 5s and Sn 5p. A shell may have gaps between its marks, so its centre is a mean and needn't be a level. Weight in a distant band can pull a mark far out, and the centre too.", "The shares of the highest filled and the lowest empty state are means over any states that are degenerate with them. Those within 0.3 eV can differ, since a flatter band nearby can outweigh that state.", "The rest of the states lies in shells that aren't named, such as most elements' outer s, or in no orbital, as between the atoms. Most metals' empty p shells aren't projected on, so their neighbours' counts and shares take in part of that weight.", "These states are calculated without spin–orbit coupling, which would split Sn 5p and Ta 5d.", "The remaining notes are on the crystal's structure and ground state.", "In an intermetallic compound, boride, carbide or silicide of a transition metal, the gap in r²SCAN can be too wide as well as too narrow."], "structure": {"cell": {"a": 5.919}, "sites": [["Ta", "4a", 0, 0, 0], ["Co", "4c", 0.25, 0.25, 0.25], ["Sn", "4b", 0.5, 0.5, 0.5]], "relaxed_in": "r²SCAN", "starting_structure": "a calculated one from the Materials Cloud three-dimensional crystals database, as copied in the data set Massive Atomic Diversity"}, "values": {"filled_shells": {"Ta 5d": {"electrons_per_atom": 4.0, "centre_eV": -1.87, "lower_mark_eV": -5.0, "upper_mark_eV": -0.4}, "Co 3d": {"electrons_per_atom": 8.0, "centre_eV": -1.45, "lower_mark_eV": -2.9, "upper_mark_eV": -0.4}, "Sn 5s": {"electrons_per_atom": 1.3, "centre_eV": -7.77, "lower_mark_eV": -9.1, "upper_mark_eV": -4.2}, "Sn 5p": {"electrons_per_atom": 3.1, "centre_eV": -2.76, "lower_mark_eV": -5.0, "upper_mark_eV": -0.5}}, "shares_within_0.3_eV_of_the_valence_band_top_percent": {"Co 3d": 54, "Ta 5d": 25, "Sn 5p": 16, "the rest": 5}, "shares_within_0.3_eV_of_the_conduction_band_bottom_percent": {"Co 3d": 51, "Ta 5d": 35, "Sn 5p": 12, "the rest": 2}, "shares_of_the_highest_filled_state_percent": {"Co 3d": 63, "Ta 5d": 23, "Sn 5p": 9, "the rest": 6}, "shares_of_the_lowest_empty_state_percent": {"Co 3d": 58, "Ta 5d": 30, "Sn 5p": 12, "the rest": 1}}, "ground_state": {"method": "r²SCAN", "program": "our DFT code", "energy_above_hull_meV_per_atom": 0, "magnetic_order": "none"}, "run_times": {"this_property": ["Our DFT code, r²SCAN single point with density of states (3 atoms, 8×8×8 k-mesh, 16×16×16 k-mesh for the density of states): 6 s on 4 vCPUs (AMD EPYC)."]}}